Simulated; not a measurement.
{"formula": "Ni5AuZn4", "space_group": "P4/mmm", "property": "orbital make-up of the electronic states", "method": {"name": "r²SCAN, with Löwdin's projections of the states", "program": "our DFT code", "known_error": "In our tests on 61 crystals, our DFT code and VASP agreed within 0.05 eV on a centre and 1 point on a share nine times in ten, but another choice of orbitals often changes a share by 10 to 60% of itself, and typically moves a centre by 0.1 eV, or by 0.3 for an early metal's d and 0.7 for a metal's p."}, "notes": ["Our DFT code projects the states on free atoms' orbitals, made orthogonal by Löwdin's method, and our own script averages over energy, so counts and shares are approximate.", "A shell's centre is the mean energy of the middle 80% of its filled states, over all its element's atoms, and its marks are the means around their 10% and 90% points. Its count includes its share of the bonds, so a formally empty shell has one too.", "In our tests against measurement (in arXiv:1505.05245 and arXiv:2007.11150), r²SCAN put the d states of Zn and Cd 1.6 to 3.2 eV too high.", "Energies are from the Fermi level, and states are counted down to −12 eV, or −17 for Zn 3d. A shell may have gaps between its marks, so its centre is a mean and needn't be a level. Weight in a distant band can pull a mark far out, and the centre too.", "Densities of states are of both spins, and are converged to about 5%, except beside narrow peaks and in dips. Those at the Fermi level are averaged over about 0.1 eV, so beside a steep edge they take in its tail.", "The rest of the states lies in shells that aren't named, such as most elements' outer s, or in no orbital, as between the atoms. Most metals' empty p shells aren't projected on, so their neighbours' counts and shares take in part of that weight.", "These states are calculated without spin–orbit coupling, which would split Au 5d."], "structure": {"cell": {"a": 2.88, "c": 14.51}, "sites": [["Ni", "1a", 0, 0, 0], ["Ni", "2g", 0, 0, 0.1919], ["Ni", "2g", 0, 0, 0.3818], ["Au", "1d", 0.5, 0.5, 0.5], ["Zn", "2h", 0.5, 0.5, 0.096], ["Zn", "2h", 0.5, 0.5, 0.2893]], "relaxed_in": "r²SCAN", "starting_structure": "a calculated one from the Alexandria database"}, "values": {"filled_shells": {"Ni 3d": {"electrons_per_atom": 9.1, "centre_eV": -1.69, "lower_mark_eV": -3.4, "upper_mark_eV": -0.7}, "Au 5d": {"electrons_per_atom": 9.7, "centre_eV": -4.72, "lower_mark_eV": -6.3, "upper_mark_eV": -2.0}, "Zn 3d": {"electrons_per_atom": 10.0, "centre_eV": -7.43, "lower_mark_eV": -7.9, "upper_mark_eV": -6.7}}, "states_at_the_fermi_level_per_eV_per_atom": 0.53, "mean_states_per_eV_per_atom_in_ranges_from_the_fermi_level": {"−1.5 to 0 eV": 1.54, "−0.3 to 0 eV": 0.42, "0 to 0.3 eV": 0.5, "0 to 1.5 eV": 0.36}, "shares_at_the_fermi_level_percent": {"Ni 3d": 66, "Au 5d": 2, "Zn 3d": 1, "the rest": 31}, "states_at_the_fermi_level_per_eV_per_atom_of_its_element": {"Ni 3d": 0.7, "Au 5d": 0.11, "Zn 3d": 0.01}}, "ground_state": {"method": "r²SCAN", "program": "our DFT code", "energy_above_hull_meV_per_atom": 35, "magnetic_order": "none"}, "notes_on_the_results": {"notes": ["Within 1.5 eV of the Fermi level the density of states, per eV and atom and averaged over about 0.1 eV, is highest (2.99) at −1.20 eV. It stays above half of that from −1.93 to −0.83 eV, which reaches beyond those 1.5 eV. Within 1.5 eV of the Fermi level it is lowest (0.26) at the upper end of that range."]}, "run_times": {"this_property": ["Our DFT code, r²SCAN single point with density of states (10 atoms, 432 k-points, 2,645-point k-mesh for the density of states): 19 s on 16 vCPUs (AMD EPYC)."]}}